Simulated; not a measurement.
{"formula": "LaMg4Rh", "space_group": "Pmma", "property": "surface energy and work function", "of": {"face": "(0 0 1)", "terminations": ["La, with La at 1.16 Å beneath it as cut", "2 Mg, with Rh at 0.48 Å beneath it as cut"]}, "method": {"name": "r²SCAN on a slab", "program": "dft", "known_error": "In our r²SCAN tests, work functions were 0.2 eV too low on average and up to 0.7 (37 faces of 16 crystals), and five elements' mean surface energies within 21% of measurement; compounds' are untested."}, "notes": ["The surface stress is rough: in our test on one face of a metal, it went from 0.8 to 1.9 N/m with the mesh and the thickness.", "The cut breaks 26.5 La–Mg (3.47 to 3.64 Å), 5.3 Mg–Mg (3.25 Å) and 2.7 La–Rh (2.60 Å) bonds per nm², for the two new faces together.", "The slab's two sides differ, so its energy and stress are their means, and any pair of numbers is in the order of the terminations.", "The slab is bare and stoichiometric. A learned potential (PET-OMat) chose its cut and starting positions, from which r²SCAN relaxed it, with its middle held. A reconstruction may have been missed, and no other thickness was tried."], "values": {"mean_surface_energy_J_per_m2": 1.02, "work_function_eV": [2.57, 3.47], "mean_tensile_surface_stress_averaged_over_directions_N_per_m": 0.8, "outer_atoms_move_out_from_slab_middle_A": [{"La": -0.12}, {"Mg": -0.04}]}, "structure": {"cell": {"a": 8.388, "b": 4.491, "c": 7.439}, "sites": [["La", "2e", 0.25, 0, 0.4221], ["Mg", "2a", 0, 0, 0], ["Mg", "2f", 0.25, 0.5, 0.0365], ["Mg", "4j", 0.061, 0.5, 0.7071], ["Rh", "2e", 0.25, 0, 0.7719]], "relaxed_in": "r²SCAN", "starting_structure": "a calculated one from the Alexandria database", "slab": {"atoms": 24, "thickness_A": 14.9, "surface_cell": {"a": 4.49, "b": 8.39, "gamma": 90.0}}}, "ground_state": {"method": "r²SCAN", "program": "dft", "energy_above_hull_meV_per_atom": 0, "magnetic_order": "none"}, "notes_on_the_results": {"notes": ["Another cut of this face gives 0.92 J/m², as the mean of its two sides.", "Another cut of this face gives 1.16 J/m²."]}, "run_times": {"this_property": ["The learned potential PET-OMat, first guess at the structure, which DFT may not use (12 atoms): 13 s on 4 vCPUs (AMD EPYC).", "The learned potential PET-OMat, screening and relaxations of candidate slabs, 3 runs (at most 112 atoms): from 60 s (1 face) to 3.8 min (12 faces) on 16 vCPUs (AMD EPYC), summing to 5.9 min.", "r²SCAN relaxation in a fixed cell, 8 runs (cell with vacuum): from 34 s (24 atoms, 45 k-points, 5 steps) to 3.7 min (48 atoms, 20 k-points, 6 steps) on 16 vCPUs (Intel Xeon), summing to 16 min.", "r²SCAN single point, 14 runs: from 32 s (12 atoms, 832 k-points) to 4.1 min (48 atoms, 52 k-points, cell with vacuum) on 16 vCPUs (Intel Xeon), summing to 17 min.", "Together these used 10 vCPU-hours.", "These runs were for 8 cuts of its faces together."]}}